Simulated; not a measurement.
{"formula": "Mg2Rh2IrZn5", "space_group": "P4/mbm", "property": "Bader charges", "method": {"name": "r²SCAN, with Bader's analysis of the density", "program": "our DFT code", "known_error": "In our tests on over 100 crystals, our DFT code's and VASP's mean charges of an element differed by 0.01 e in the median, and by about 0.3 e at most, in perchlorates, where our DFT code's match a calculation with all the electrons."}, "notes": ["Sites are numbered by element in the order of the structure's list, and are given only where an element's atoms differ by 0.05 e or more.", "A Bader charge is not an oxidation state: in a salt it's usually smaller, and in an alloy it also counts how the atoms share the space.", "Our own script averages the atoms' charges, and gives any maximum of the density on a bond between two like atoms of a non-metal or metalloid to those atoms.", "Electrons between the atoms, as in an electride, count as an atom's unless the density has a maximum there.", "The values leave out spin–orbit coupling."], "values": {"mean_charges_e": {"Mg": 1.59, "Rh": -1.35, "Ir": -1.02, "Zn": 0.11}, "charges_of_unlike_sites_e": {"Zn1": 0.03, "Zn2": 0.13}, "mean_basin_volumes_Å3": {"Mg": 6.0, "Rh": 21.8, "Ir": 23.2, "Zn": 14.5}}, "structure": {"cell": {"a": 8.802, "c": 3.902}, "sites": [["Mg", "4g", 0.1712, 0.6712, 0], ["Rh", "4g", 0.3742, 0.8742, 0], ["Ir", "2a", 0, 0, 0], ["Zn", "2c", 0, 0.5, 0.5], ["Zn", "8j", 0.071, 0.1949, 0.5]], "relaxed_in": "r²SCAN", "starting_structure": "a calculated one from the Alexandria database"}, "ground_state": {"method": "r²SCAN", "program": "our DFT code", "energy_above_hull_meV_per_atom": 84, "magnetic_order": "none"}, "run_times": {"this_property": ["Our DFT code, r²SCAN single point with Bader charges (20 atoms, 288 k-points): 35 s on 16 vCPUs (Intel Xeon)."]}}